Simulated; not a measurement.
{"formula": "Sc4GeSbSe2", "space_group": "P2/m", "property": "electric field gradients and quadrupole couplings", "method": {"name": "r²SCAN", "program": "dft", "known_error": "In our tests on 74 crystals, 83 quadrupole couplings of various elements lay typically 10% from the measured ones, and within 25% four times in five, though small ones can be far off."}, "notes": ["The gradients are for atoms at rest. Vzz is the tensor's principal value of largest size. A coupling is the size of eQVzz/h, for the isotope's tabulated quadrupole moment Q (Stone, IAEA, INDC(NDS)-0833, 2021). A site's number counts its element's sites in the structure's order.", "Spin–orbit coupling is left out, which can move the gradients at and beside Sb. In our tests it moved some heavy elements' by next to nothing, and Bi's in Bi₂Se₃ by over half."], "caution": "Some of these results are doubtful; see the notes after them.", "structure": {"cell": {"a": 6.872, "b": 3.945, "c": 6.863, "beta": 109.34}, "sites": [["Sc", "2m", 0.2353, 0, 0.7505], ["Sc", "2n", 0.2347, 0.5, 0.2417], ["Ge", "1a", 0, 0, 0], ["Sb", "1e", 0.5, 0.5, 0], ["Se", "1f", 0, 0.5, 0.5], ["Se", "1g", 0.5, 0, 0.5]], "relaxed_in": "r²SCAN", "starting_structure": "a calculated one from the Alexandria database"}, "values": {"sites": {"Sc1": {"Vzz_1e21_V_per_m2": -0.34, "asymmetry": 0.44, "isotope": "45Sc", "quadrupole_coupling_size_MHz": 1.79, "highest_NQR_line_MHz": 0.375}, "Sc2": {"Vzz_1e21_V_per_m2": 0.4, "asymmetry": 0.75, "isotope": "45Sc", "quadrupole_coupling_size_MHz": 2.11, "highest_NQR_line_MHz": 0.424}, "Ge": {"Vzz_1e21_V_per_m2": 0.48, "asymmetry": 0.91, "isotope": "73Ge", "quadrupole_coupling_size_MHz": 2.26, "highest_NQR_line_MHz": 0.351}, "Sb": {"Vzz_1e21_V_per_m2": -1.17, "asymmetry": 0.63, "Vzz_axis": "at 20° to its shortest bond (to Sc)", "isotope": "121Sb", "quadrupole_coupling_size_MHz": 15.4, "highest_NQR_line_MHz": 4.32}, "Se1": {"Vzz_1e21_V_per_m2": 1.51, "asymmetry": 0.59}, "Se2": {"Vzz_1e21_V_per_m2": 2.39, "asymmetry": 0.65}}}, "ground_state": {"method": "r²SCAN", "program": "dft", "energy_above_hull_meV_per_atom": 36, "magnetic_order": "none"}, "notes_on_the_results": {"notes": ["By Löwdin's projections, Sb's p orbital along the axis of Vzz holds 1.37 electrons, and the two across it 1.35 each on average. These counts move charge from anions to cations, so they compare only between sites with like neighbours, and to about 0.03 electron. In our tests an imbalance of under 0.2 electron followed the gradient poorly.", "At Sc1, Sc2, Ge, Se1 and Se2, a coarser mesh of k-points may change the gradient by up to a quarter, or by 0.04 × 10²¹ V/m² where it is small.", "Where the asymmetry is near 1, Vzz's sign and axis say little."]}, "run_times": {"this_property": ["r²SCAN single point with electric field gradients, 2 runs (8 atoms): 20 s (1,024 k-points) and 31 s (2,304 k-points) on 16 vCPUs (AMD EPYC).", "r²SCAN single point (8 atoms, 490 k-points): 15 s on 16 vCPUs (AMD EPYC).", "Together these used 18 vCPU-minutes."]}}